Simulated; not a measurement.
{"formula": "InVO4", "space_group": "C2/m", "property": "infrared spectrum", "method": {"name": "r²SCAN, from the harmonic vibrations at Γ and the Born charges", "program": "dft", "known_error": "In our tests of r²SCAN on 200 measured infrared and Raman lines of 41 crystals, half of the frequencies were within 1.6% and nine in ten within 7%, soft ones worst, but no intensity was compared with a measurement."}, "notes": ["By symmetry, the optical modes are 12Ag + 6Bg, seen in Raman spectra alone; and 5Au + 10Bu, seen in infrared spectra alone.", "Only a few kinds of bond are examined in naming a mode's motion, so it may also stretch others.", "The lines are at their harmonic, transverse frequencies, and a negative one is imaginary. Stability away from Γ wasn't calculated. Intensities are areas, averaged over directions and for a mole of the formula as it's written. A relative one has the largest as 100, and is null where symmetry forbids the line. Brackets give the direction of the field that is absorbed. Only the main shares of the kinetic energy are given.", "The remaining notes are on the crystal's structure and ground state.", "A crystal with this formula and space group has been made, but this one began from another, predicted structure, and needn't have the same arrangement of atoms.", "In our tests on thirteen oxides of pentavalent V, the gap in r²SCAN was from 13% narrower than the measured one to 30% wider, and more often wider."], "caution": "Some of these results are doubtful; see the notes after them.", "values": {"infrared_active_lines": 15, "strongest_line_cm-1": null, "as_calculated_for_the_unstable_structure": {"strongest_line_cm-1": null, "its_intensity_km_per_mol": null, "total_intensity_km_per_mol": 9517, "highest_polar_longitudinal_frequency_cm-1": 1030, "lines": [{"frequency_cm-1": -261, "symmetry": "Au (∥ b)", "relative_intensity": 100, "raman_active": false, "kinetic_energy": "V 65%, O 33%", "motion": "stretches V–O"}, {"frequency_cm-1": -249, "symmetry": "Bg", "relative_intensity": null, "raman_active": true, "kinetic_energy": "V 76%, O 22%", "motion": "stretches V–O"}, {"frequency_cm-1": 103, "symmetry": "Ag", "relative_intensity": null, "raman_active": true, "kinetic_energy": "In 64%, V 20%, O 15%"}, {"frequency_cm-1": 111, "symmetry": "Bg", "relative_intensity": null, "raman_active": true, "kinetic_energy": "In 65%, O 24%"}, {"frequency_cm-1": 116, "symmetry": "Ag", "relative_intensity": null, "raman_active": true, "kinetic_energy": "In 52%, V 28%, O 21%"}, {"frequency_cm-1": 129, "symmetry": "Bu (⊥ b)", "relative_intensity": 6, "raman_active": false, "kinetic_energy": "O 80%, In 16%"}, {"frequency_cm-1": 140, "symmetry": "Ag", "relative_intensity": null, "raman_active": true, "kinetic_energy": "O 83%"}, {"frequency_cm-1": 171, "symmetry": "Au (∥ b)", "relative_intensity": 9, "raman_active": false, "kinetic_energy": "O 55%, In 38%"}, {"frequency_cm-1": 194, "symmetry": "Bu (⊥ b)", "relative_intensity": 7, "raman_active": false, "kinetic_energy": "In 45%, O 40%, V 15%"}, {"frequency_cm-1": 201, "symmetry": "Bg", "relative_intensity": null, "raman_active": true, "kinetic_energy": "O 70%, In 24%"}, {"frequency_cm-1": 224, "symmetry": "Ag", "relative_intensity": null, "raman_active": true, "kinetic_energy": "In 44%, O 37%, V 19%"}, {"frequency_cm-1": 239, "symmetry": "Bu (⊥ b)", "relative_intensity": 8, "raman_active": false, "kinetic_energy": "O 90%"}, {"frequency_cm-1": 241, "symmetry": "Bg", "relative_intensity": null, "raman_active": true, "kinetic_energy": "O 99%"}, {"frequency_cm-1": 256, "symmetry": "Au (∥ b)", "relative_intensity": 0, "raman_active": false, "kinetic_energy": "O 100%"}, {"frequency_cm-1": 277, "symmetry": "Ag", "relative_intensity": null, "raman_active": true, "kinetic_energy": "O 65%, In 19%, V 16%"}, {"frequency_cm-1": 295, "symmetry": "Bu (⊥ b)", "relative_intensity": 0, "raman_active": false, "kinetic_energy": "O 54%, In 25%, V 21%"}, {"frequency_cm-1": 316, "symmetry": "Bu (⊥ b)", "relative_intensity": 4, "raman_active": false, "kinetic_energy": "O 98%"}, {"frequency_cm-1": 319, "symmetry": "Ag", "relative_intensity": null, "raman_active": true, "kinetic_energy": "O 91%"}, {"frequency_cm-1": 376, "symmetry": "Ag", "relative_intensity": null, "raman_active": true, "kinetic_energy": "O 97%"}, {"frequency_cm-1": 406, "symmetry": "Bu (⊥ b)", "relative_intensity": 8, "raman_active": false, "kinetic_energy": "O 66%, V 34%"}, {"frequency_cm-1": 407, "symmetry": "Bg", "relative_intensity": null, "raman_active": true, "kinetic_energy": "O 90%", "motion": "stretches V–O"}, {"frequency_cm-1": 425, "symmetry": "Au (∥ b)", "relative_intensity": 20, "raman_active": false, "kinetic_energy": "O 92%", "motion": "stretches V–O"}, {"frequency_cm-1": 452, "symmetry": "Bu (⊥ b)", "relative_intensity": 7, "raman_active": false, "kinetic_energy": "O 50%, V 47%"}, {"frequency_cm-1": 455, "symmetry": "Ag", "relative_intensity": null, "raman_active": true, "kinetic_energy": "O 87%"}, {"frequency_cm-1": 463, "symmetry": "Bu (⊥ b)", "relative_intensity": 12, "raman_active": false, "kinetic_energy": "O 96%"}, {"frequency_cm-1": 464, "symmetry": "Ag", "relative_intensity": null, "raman_active": true, "kinetic_energy": "O 71%, V 25%"}, {"frequency_cm-1": 476, "symmetry": "Ag", "relative_intensity": null, "raman_active": true, "kinetic_energy": "O 68%, V 30%"}, {"frequency_cm-1": 724, "symmetry": "Au (∥ b)", "relative_intensity": 2, "raman_active": false, "kinetic_energy": "O 93%"}, {"frequency_cm-1": 755, "symmetry": "Bg", "relative_intensity": null, "raman_active": true, "kinetic_energy": "O 94%"}, {"frequency_cm-1": 819, "symmetry": "Ag", "relative_intensity": null, "raman_active": true, "kinetic_energy": "O 79%, V 21%", "motion": "stretches V–O"}, {"frequency_cm-1": 845, "symmetry": "Bu (⊥ b)", "relative_intensity": 36, "raman_active": false, "kinetic_energy": "O 84%, V 16%", "motion": "stretches V–O"}, {"frequency_cm-1": 935, "symmetry": "Ag", "relative_intensity": null, "raman_active": true, "kinetic_energy": "O 84%, V 16%", "motion": "stretches V–O"}, {"frequency_cm-1": 937, "symmetry": "Bu (⊥ b)", "relative_intensity": 23, "raman_active": false, "kinetic_energy": "O 86%", "motion": "stretches V–O"}]}}, "structure": {"cell": {"a": 12.863, "b": 3.71, "c": 6.873, "beta": 106.64}, "sites": [["In", "4i", 0.1948, 0, 0.2923], ["V", "4i", 0.0944, 0, 0.7224], ["O", "4i", 0.0439, 0, 0.3523], ["O", "4i", 0.1299, 0, -0.0266], ["O", "4i", 0.2397, 0, 0.6473], ["O", "4i", 0.3824, 0, 0.3101]], "relaxed_in": "r²SCAN", "starting_structure": "a guess, made by putting other elements into a known structure and scaling its cell"}, "ground_state": {"method": "r²SCAN", "program": "dft", "energy_above_hull_meV_per_atom": 112, "magnetic_order": "none"}, "notes_on_the_results": {"notes": ["The mode at 261i cm⁻¹ would give the strongest line if its frequency were real. No line or strength counts as a value, since the structure is unstable.", "The Born charges, as means over directions and each element's atoms, are 3.78 for In, 6.03 for V and −2.45 for O. A line's dipole needn't follow from the mean Born charges, since their principal values run from 3.62 to 8.83 for V and from −7.07 to −0.70 for O.", "An imaginary frequency means that in r²SCAN the crystal would distort along that vibration. Moving the atoms along the vibration at 261i cm⁻¹ would lower the space group to C2.", "The remaining notes are on the crystal's structure and ground state.", "The crystal lies 112 meV per atom above another structure of this formula, a measured one (COD 2106117) in space group Cmcm."]}, "run_times": {"this_property": ["r²SCAN DFPT Γ-point phonons, permittivity and Born charges with their ground state (12 atoms, 108 k-points, further k-points of its own for the field's response): 34 s on 16 vCPUs (Intel Xeon)."]}}